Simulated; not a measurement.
{"formula": "FeCo3Si4", "space_group": "R3", "property": "relaxed structure and formation energy", "method": {"name": "r²SCAN", "program": "dft", "known_error": "On magnetic metals in our tests, it missed measured formation enthalpies by 0.08 eV per atom and volumes by 2% on average. Its competing phases and elements may have used one too. Put on one zero, their energies agreed within 0.13 meV per atom in nine of ten, but about one magnetic run in fifty ended in another state."}, "notes": ["A learned potential took the relaxation's first steps, and DFT finished it. No distortion of lower symmetry was looked for, except any that an order of spins or orbitals brings, so the crystal may be unstable against one.", "The hull is built from a list of measured and predicted phases of these elements, in the same method. Most of those were relaxed by a learned potential and then loosely by DFT, which in a few left the potential's cell as it was.", "In our tests the cohesive energies of 22 transition metals missed by 0.4 eV per atom on average, and a compound carries its elements' errors in proportion.", "A label such as Si1 counts that element's sites, in the structure's order.", "The formation energy is relative to ferromagnetic bcc Fe, ferromagnetic fcc Co (lower in r²SCAN than its usual form) and diamond Si.", "Our list of phases has no other structure of this formula, so none was compared.", "r²SCAN puts the magnetic metals Cr, Fe and Co too low in energy beside many of their compounds, so one that has been made can seem unstable, most of all where that element is among its competing phases. In our tests, the formation energies of CoSb, Co₂P, Zr₂Co, HfCo₂, FeGe, FeSi and Cr₃Si lay about 0.1 to 0.2 eV per atom above measured ones, but those of Pt's alloys with Cr or Fe (CrPt₃, FePt, FePt₃ and Fe₃Pt) lay about as far below.", "r²SCAN can give a metal moments that are too large, or that the real one lacks, and can choose the wrong order."], "caution": "Some of these results are doubtful; see the notes after them.", "values": {"formation_energy_eV_per_atom": -0.428, "energy_above_hull_meV_per_atom": 10, "cohesive_energy_eV_per_atom": 5.12, "band_gap_eV": 0.0, "states_at_fermi_level_per_eV_per_atom": 0.23, "unenhanced_sommerfeld_coefficient_mJ_per_K2_per_mol_of_atoms": 0.54, "density_g_per_cm3": 6.71, "volume_Å3_per_atom": 10.68, "magnetic_order": "antiferromagnetic", "kind_of_order_is_decided_in_this_method": true, "net_moment_μB_per_formula_unit": 0.0, "dimensions_of_bonding": 3, "is_polar": true, "nearest_neighbours_Å": {"Fe–Si": 2.27, "Co–Si": 2.28}, "neighbours": {"Fe": "7 Si (1 at 2.27, 3 at 2.31 and 3 at 2.43 Å) and 6 Co at 2.72 Å", "Co": "7 Si at 2.28 to 2.45 Å, 4 Co (2 at 2.66 and 2 at 2.72 Å) and 2 Fe at 2.72 Å", "Si1": "1 Fe at 2.27 Å, 6 Co (3 at 2.30 and 3 at 2.45 Å) and 6 Si (3 at 2.71 and 3 at 2.75 Å)", "Si2": "5 Co at 2.28 to 2.44 Å, 2 Fe at 2.31 and 2.43 Å and 6 Si (3 at 2.71, 2 at 2.74 and 1 at 2.75 Å)"}, "lowest_mixture_of_other_formulas": [{"formula": "CoSi", "space_group": "P2_13", "share_of_atoms": 0.5, "formation_energy_eV_per_atom": -0.479, "structure_is_from": "the Materials Project"}, {"formula": "FeCoSi2", "space_group": "P2_1", "share_of_atoms": 0.5, "formation_energy_eV_per_atom": -0.397, "structure_is_from": "the Materials Project"}], "energy_above_that_mixture_meV_per_atom": 10}, "structure": {"cell": {"a": 6.225, "c": 7.638}, "sites": [["Fe", "3a", 0, 0, 0], ["Co", "9b", 0.0226, 0.7658, 0.4782], ["Si", "3a", 0, 0, 0.7033], ["Si", "9b", 0.1068, 0.3958, 0.9095]], "relaxed_in": "r²SCAN", "before_relaxation": {"source": "a calculated one from the Open Quantum Materials Database", "space_group": "R3", "cell": {"a": 6.274, "c": 7.655}, "sites": [["Fe", "3a", 0, 0, 0], ["Co", "9b", 0.0231, 0.7641, 0.4784], ["Si", "3a", 0, 0, 0.7021], ["Si", "9b", 0.1067, 0.3952, 0.9093]]}}, "notes_on_the_results": {"notes": ["The states at the Fermi level are averaged over about 0.1 eV. Its bands overlap so little that this average may be what gives it most of them, so they and the Sommerfeld coefficient are only rough.", "The relaxed crystal is itself among the listed phases, one from OQMD.", "In its magnetic order, a distortion shifts atoms by up to 0.02 Å, which is averaged out in the structure that is given.", "It has no gap, as the valence and conduction bands overlap, by at least 0.11 eV."]}, "run_times": {"relaxation_and_ground_state": ["The learned potential PET-OMat, first guess at the structure, which DFT may not use (8 atoms): 9 s on 4 vCPUs (AMD EPYC).", "r²SCAN single point, 3 runs (8 atoms): from 12 s (108 k-points, spin-polarised) to 24 s (432 k-points, spin-polarised, light settings) on 4 vCPUs (AMD EPYC), summing to 51 s.", "r²SCAN single point, 16 runs (spin-polarised): from 6 s (8 atoms, 648 k-points, light settings) to 64 s (16 atoms, 504 k-points) on 16 vCPUs (AMD EPYC), summing to 10 min.", "r²SCAN relaxation, 9 runs (spin-polarised): from 15 s (8 atoms, 432 k-points, 6 steps) to 86 s (32 atoms, 108 k-points, 6 steps) on 16 vCPUs (AMD EPYC), summing to 6.5 min.", "r²SCAN single point with band energies, 2 runs (32 atoms, 256 k-points, spin-polarised): 93 s (bands at 22 k-points) and 2.4 min (bands at 112 k-points) on 16 vCPUs (AMD EPYC).", "Together these used 5.6 vCPU-hours."]}}